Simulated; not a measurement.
{"fragment": "Mo(PhEt)2", "formula": "MoC16H20", "covered_by": "CO*, 9 in the cell, or 5.4 a nm²", "abbreviations": {"PhEt": "ethylbenzene, C8H10"}, "face": "Mo(321)", "about": "Part of a network of reactions for the thermal atomic layer deposition of Mo on itself. The slab was cut from the crystal at rev-vdW-DF2's lattice (a = 3.149 Å), and is 8.2 Å thick, with its lowest 45% of atoms held. It has narrow (110) terraces, between close-packed steps. In rev-vdW-DF2's tests of this slab with Cl, CO and an adatom, a finer k-mesh than the energies' moved an energy of adsorption by up to 0.02 eV (0.9%), a wider cell (where the site was the same) by 0.010 eV (0.5%), and more held layers by 0.007 eV (0.4%), where the percentages are of those energies' mean size.", "method": "Plane-wave PAW DFT in our DFT code. rev-vdW-DF2 made the structures and vibrations, from starts that learned potentials proposed, and r²SCAN+rVV10, optB88-vdW and RPBE are single points on those structures. optB88-vdW is close kin to rev-vdW-DF2, so their agreement shows little. RPBE has no dispersion, so it binds large fragments too weakly, to the slab and to each other. A star marks what is adsorbed. Energies are electronic, with no zero-point energy unless they say so. PET-MAD ran with D3 dispersion. The slab is Mo99, with its lowest 45 atoms held, in a cell of 1.67 nm² by 27.5 Å, with a dipole correction. Its k-mesh is 2×2 shifted for structures and 2×2 shifted for energies, which are extrapolated from a Gaussian smearing of 0.2 eV. Each energy had a search for lower electronic states. rev-vdW-DF2's also tested for a magnet, and the other methods have spin only where it found one. In a bond or a structure the slab's atoms are marked (s) and the layer's (l), and z is from the slab's highest atom under the layer alone. Atoms count as bonded within 1.22 times the sum of their covalent radii plus 0.1 Å, and hollows of different stacking aren't told apart. Wavenumbers are with the slab held still, so by the reduced mass the stretch of a bond to one of its atoms is too low, by up to about half where that atom is much the lighter. The layer is held still too, so the stretch of a heavy atom's bond to one of its light atoms can be several times too low. The layer's copies are spectators, and whatever the equation names is added to them. Every structure has that same count, which stay whole on the slab but are arranged anew, and its energy is taken against the layer alone, as its own search arranged it, which needn't be the lowest way. What is added can squeeze the spectators into the rest of a small cell, which can cost more than on a wide face at this coverage. Only a metal atom that is added, bare or in a complex, may bond to spectators, and not if one of its ligands is their like. Any other bond to one counts as another species, and so as another step. Whether such a layer would form, or last at a process's temperature, isn't tested here.", "the_layer_alone_in_rev-vdW-DF2": {"copies_by_their_bonds": {"C to 4 Mo; O to 1 Mo": 4, "C to 3 Mo; O to 2 Mo": 4, "C to 4 Mo; O to 2 Mo": 1}}, "known_errors": ["Against 9 binding energies of H, O and small molecules on Ru, Rh and Ir, derived from measurements, the mean absolute error was 0.33 eV (29% of the mean size) in rev-vdW-DF2, 0.49 (43%) in r²SCAN+rVV10, 0.33 (29%) in optB88-vdW and 0.29 (25%) in RPBE. In rev-vdW-DF2, all of them were too strong. RPBE's error is mostly that of NH₃ and two alkanes, which it binds too weakly or not at all. In rev-vdW-DF2, 7 differences between them of over 0.2 eV (0.61 on average) were 25% off, and 100% had the right sign. So rev-vdW-DF2 missed our pass mark (0.2 eV and 25%, with differences under 50% off and 85% right in sign). Trends between faces are barely tested. No measured case had a halogen, a precursor or a large ligand, or was on Mo or a compound.", "In all 26 whole reactions that were checked against tabulated enthalpies (of metal halides, carbonyls and RuO₄), all four methods put the way from the gaseous precursor to the film too far uphill, by a mean 1.6 to 1.9 eV a molecule (47% to 57% of the mean size). Their spread doesn't show this error, and how it's shared among the steps is unknown.", "That check is of clean faces. Among spectators only two values were checked, water's binding among O on Ru and CO's barrier to burning among O on Rh (with 0.44 of a layer, against the measured 0.5), and the mean absolute error was 0.18 eV (20% of the mean size) in rev-vdW-DF2, 0.33 (37%) in r²SCAN+rVV10, 0.18 (21%) in optB88-vdW and 0.27 (30%) in RPBE. These are too few for a pass.", "A lower arrangement may exist. A fragment that is no step's reactant has seldom had such a start.", "Of 161 random states and tops on covered faces, a search twice as long from another seed found one lower by over 0.1 eV for 29 (18%), by 1.12 eV at most, and only a higher one for 25. It found one for 1 of the 2 that had none.", "In 14 random cases with no spin in the narrower cells, VASP's r²SCAN+rVV10 gave the saddles' heights over their two ends within 0.008 eV of this program's on average (1.0% of their mean size), and 0.04 eV at worst."], "search": "The learned potential PET-MAD relaxed 56 starts, and then 80 changes to the lowest. The starts brought the free molecule down onto the layer or into a hole in it, or took its poses from the clean face, so a lower form may lie behind a barrier. Another learned potential relaxed the lowest again. DFT relaxed 4 of the proposed structures.", "reaction": "Mo(PhEt)2(g) → Mo(PhEt)2*", "its_energy_eV": {"covered": {"rev-vdW-DF2": -4.19, "r²SCAN+rVV10": -4.51, "optB88-vdW": -4.32, "RPBE": -1.11, "range": "3.40 eV, 96% of their mean size (0.32 eV without RPBE)", "signs": "agree"}, "clean": {"rev-vdW-DF2": -5.75, "r²SCAN+rVV10": -6.38, "optB88-vdW": -5.53, "RPBE": -2.89}}, "rise_from_the_clean_face_eV": {"rev-vdW-DF2": 1.56, "r²SCAN+rVV10": 1.87, "optB88-vdW": 1.21, "RPBE": 1.77, "range": "0.66 eV, 41% of their mean size (0.66 eV without RPBE)", "signs": "agree"}, "entrance": "PET-MAD pressed the molecule through the layer onto the slab and lifted it off in several ways, and DFT relaxed only the highest point of the lowest one or two, with the height of its centre held and springs that keep its bonds from stretching far, which can raise it. A point whose layer then moved by over 0.8 Å is passed over, so the easiest way in may be lower. It lay 3.2 Å from the slab, and at -0.97 eV against the free molecule in rev-vdW-DF2. So no clear barrier over the gas was seen, but the potential may hide one further in.", "in_rev-vdW-DF2": {"bonded": "Mo to 6 Mo; C to 1 Mo (×3); C to 2 Mo (×5)", "bonded_on_the_clean_face": "Mo to 6 Mo; C to 1 Mo (×4); C to 2 Mo (×5); H to 1 Mo", "bonds_to_the_slab_Å": {"Mo1–Mo(s)": [2.57, 2.7, 2.71, 2.82, 3.07, 3.12], "C9–Mo(s)": [2.22], "C10–Mo(s)": [2.45, 2.54], "C12–Mo(s)": [2.41, 2.6], "C14–Mo(s)": [2.39, 2.48], "C16–Mo(s)": [2.18], "C18–Mo(s)": [2.37, 2.47], "C30–Mo(s)": [2.29, 2.43], "C32–Mo(s)": [2.27]}, "own_bonds_Å": {"C2–C6": 1.53, "C6–C9": 1.51, "C9–C10": 1.43, "C10–C12": 1.46, "C12–C14": 1.48, "Mo1–C16": 2.67, "C14–C16": 1.47, "C9–C18": 1.45, "C16–C18": 1.49, "C20–C24": 1.54, "Mo1–C27": 2.3, "C24–C27": 1.51, "Mo1–C28": 2.58, "C27–C28": 1.42, "C28–C30": 1.47, "C30–C32": 1.45, "C32–C34": 1.41, "Mo1–C36": 2.35, "C27–C36": 1.43, "C34–C36": 1.43}, "bader_charge_e": -1.13, "bader_charges_e": {"Mo1": 0.4, "C2": 0.03, "C6": 0.07, "C9": -0.13, "C10": -0.21, "C12": -0.24, "C14": -0.22, "C16": -0.25, "C18": -0.29, "C20": 0.03, "C24": 0.06, "C27": -0.12, "C28": -0.12, "C30": -0.28, "C32": -0.16, "C34": -0.09, "C36": -0.17}, "work_function_eV": {"the_layer_alone": 5.38, "with_it": 4.58}, "wavenumbers_cm-1": "40 61 74 78 93 104 113 123 132 151 159 181 190 191 203 218 219 225 273 276 310 343 355 365 365 399 443 474 477 530 533 546 566 628 634 688 729 744 765 773 778 782 821 825 845 867 869 878 902 916 937 940 951 958 964 985 998 1031 1035 1038 1045 1049 1069 1095 1128 1136 1166 1207 1229 1234 1237 1268 1283 1292 1298 1302 1323 1348 1358 1360 1367 1393 1394 1422 1425 1439 1442 1444 1449 1450 1456 2730 2781 2804 2917 2930 2939 2946 2957 2974 3004 3016 3018 3019 3023 3048 3073 3076 3088 3097 3121", "to_the_nearest_spectators_Å": ["H15–O(l) 2.18", "H33–O(l) 2.39", "H11–O(l) 2.42"], "structure_Å": "Mo1 0.00 0.00 0.61; C2 -4.07 3.45 4.34; H3 -3.00 3.17 4.42; H4 -4.66 2.62 4.76; H5 -4.24 4.34 4.95; C6 -4.46 3.72 2.88; H7 -5.51 4.02 2.81; H8 -3.87 4.57 2.49; C9 -4.23 2.50 2.01; C10 -5.23 1.49 1.86; H11 -6.16 1.66 2.41; C12 -4.90 0.12 1.45; H13 -5.47 -0.68 1.93; C14 -3.48 -0.21 1.19; H15 -3.20 -1.22 1.48; C16 -2.44 0.80 1.36; H17 -1.63 0.51 2.07; C18 -2.91 2.21 1.47; H19 -2.11 2.92 1.83; C20 1.34 2.35 4.41; H21 1.38 1.56 5.17; H22 0.93 3.26 4.87; H23 2.37 2.57 4.09; C24 0.48 1.92 3.21; H25 0.47 2.73 2.46; H26 -0.56 1.77 3.54; C27 1.01 0.66 2.58; C28 2.19 0.69 1.80; H29 2.59 1.67 1.52; C30 3.11 -0.46 1.71; H31 4.17 -0.24 1.96; C32 2.58 -1.74 2.14; H33 3.25 -2.59 2.33; C34 1.22 -1.80 2.51; H35 0.82 -2.78 2.79; C36 0.45 -0.64 2.83; H37 -0.44 -0.76 3.45; Mo(s) -0.38 -0.84 -1.79; Mo(s) 1.97 0.58 -1.74; Mo(s) -2.33 0.70 -0.81; Mo(s) 0.01 2.20 -0.96; Mo(s) 2.12 -1.52 -0.07; Mo(s) -0.34 -2.96 -0.13; Mo(s) -4.54 2.65 -0.18; Mo(s) -6.74 1.05 -0.14; Mo(s) -4.68 -0.53 -0.86; Mo(s) -2.01 3.72 -0.25; Mo(s) 4.55 -0.38 -0.25; O(l) -4.20 -3.10 1.03; O(l) 5.62 -2.59 2.05; O(l) -8.28 2.19 1.37"}, "doubts": ["Some of these results are doubtful; see the notes after them."], "notes_on_the_results": {"doubts": ["Mo(PhEt)2* has a ring that lies on the surface, and holds its Mo by only one carbon, so it's well on the way to splitting.", "Mo(PhEt)2* on the clean face has a ring that lies on the slab, and holds its Mo by only one carbon, so it's well on the way to splitting."]}, "run_times": ["a search for a fragment's layers with the learned potential PET-MAD (161 atoms): 7,889 s on 16 vCPUs (Intel Xeon).", "anneals by molecular dynamics, and relaxations with a learned potential, and not DFT (117 atoms): 109 s on one shared H100.", "relaxations with a learned potential, and not DFT, 2 runs (117 to 154 atoms): 1 to 2 s each on one shared H100.", "rev-vdW-DF2 relaxation of a slab in our DFT code, 8 runs (117 to 154 atoms): 179 to 1,000 s each on 16 vCPUs (AMD EPYC, Intel Xeon).", "rev-vdW-DF2 single point on a slab in our DFT code, with a search for lower electronic states, 7 runs (117 to 154 atoms): 82 to 2,268 s each on 16 vCPUs (AMD EPYC, Intel Xeon).", "a search for a fragment's poses with the learned potential PET-MAD (136 atoms): 2,212 s on 16 vCPUs (Intel Xeon).", "a search for a fragment's poses among spectators with the learned potential PET-MAD (154 atoms): 2,621 s on 16 vCPUs (AMD EPYC).", "r²SCAN+rVV10 single point on a slab in our DFT code, with a search for lower electronic states, 4 runs (117 to 154 atoms): 290 to 6,139 s each on 16 vCPUs (AMD EPYC, Intel Xeon).", "optB88-vdW single point on a slab in our DFT code, with a search for lower electronic states, 4 runs (117 to 154 atoms): 83 to 741 s each on 16 vCPUs (AMD EPYC).", "RPBE single point on a slab in our DFT code, with a search for lower electronic states, 4 runs (117 to 154 atoms): 65 to 627 s each on 16 vCPUs (AMD EPYC, Intel Xeon).", "rev-vdW-DF2 force constants of an adsorbate by finite differences in our DFT code, 7 runs (154 atoms): 1,166 to 4,407 s each on 16 vCPUs (AMD EPYC, Intel Xeon).", "rev-vdW-DF2 relaxation with a molecule's height held in our DFT code, with the learned potential PET-MAD choosing the steps, 2 runs (154 atoms): 915 to 3,830 s each on 16 vCPUs (AMD EPYC, Intel Xeon)."]}